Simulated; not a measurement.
{"material": "amorphous Si₃₆Al₃₂Ti₂₅P₇ oxide", "nominal_atomic_percent": {"Al": 11.13, "O": 65.22, "P": 2.43, "Si": 12.52, "Ti": 8.7}, "how_its_cells_were_made": "The learned potential PET-MAD-S 1.6 cooled 6 melts of about 101 atoms (starting temperature 3900 to 4300 K) at 86 to 94 K/ps, with its pressure corrected to DFT's, to 45% of their starting temperature, and then to 300 K in a few ps. VASP, in r²SCAN+rVV10 without spin, then relaxed each glass's atoms and volume at 0 K. Springs kept the hot anions from pairing. So fast a quench leaves more disorder than a real glass has, and the composition may really crystallise or unmix.", "cell": "Number 5 of 6. One cell's values scatter about the glass's.", "atoms_in_the_cell": {"Al": 11, "O": 66, "P": 3, "Si": 12, "Ti": 9}, "structure": {"method": "A learned potential's quench, last relaxed in r²SCAN+rVV10 by our DFT code.", "cubic_cell_side_angstrom": 10.926, "positions_angstrom": {"Al": [[10.39, 6.01, 4.99], [2.55, 4.93, 9.79], [10.86, 2.29, 2.58], [7.29, 1.01, 9.55], [9.96, 1.22, 7.79], [3.41, 3.37, 6.89], [0.26, 1.13, 5.14], [9.61, 10.03, 2.32], [4.4, 9.94, 2.43], [8.45, 1.0, 3.97], [0.07, 0.06, 10.8]], "O": [[9.79, 2.26, 6.01], [6.42, 7.96, 0.59], [2.7, 9.68, 2.75], [3.69, 1.65, 6.79], [9.49, 7.18, 4.13], [10.69, 10.92, 9.07], [1.7, 7.37, 2.53], [7.84, 3.7, 6.72], [0.78, 2.63, 4.14], [4.2, 9.59, 0.66], [4.65, 10.35, 7.97], [8.07, 4.2, 9.42], [5.77, 1.85, 9.37], [1.49, 10.08, 0.25], [3.97, 10.12, 5.58], [3.65, 3.71, 8.6], [4.0, 6.04, 9.8], [10.22, 0.76, 3.59], [7.89, 2.58, 4.5], [9.24, 2.71, 2.13], [4.23, 2.88, 0.6], [0.88, 3.73, 1.87], [1.9, 3.79, 6.12], [0.21, 9.35, 2.87], [4.54, 4.23, 5.79], [3.09, 8.8, 9.62], [8.39, 8.3, 9.42], [10.2, 2.72, 8.57], [3.26, 0.64, 9.96], [4.38, 6.74, 1.35], [8.28, 10.8, 5.25], [9.93, 5.43, 8.49], [1.7, 5.69, 0.35], [10.9, 0.24, 6.66], [4.88, 5.95, 3.96], [9.66, 10.13, 0.56], [3.04, 4.19, 3.76], [4.76, 0.7, 2.6], [9.55, 8.98, 7.14], [10.04, 6.34, 1.71], [0.78, 5.28, 4.01], [5.36, 3.54, 3.51], [9.4, 4.55, 5.01], [0.37, 1.61, 0.8], [5.44, 8.72, 3.1], [5.87, 5.29, 8.06], [1.6, 5.52, 8.48], [8.52, 1.6, 10.66], [0.39, 7.87, 8.65], [2.04, 9.47, 7.08], [3.9, 7.07, 7.23], [8.13, 0.4, 2.31], [7.95, 6.83, 7.27], [5.41, 7.85, 8.98], [8.57, 8.59, 2.11], [2.0, 3.26, 10.29], [7.08, 9.36, 7.21], [0.16, 6.52, 6.45], [7.02, 10.4, 10.39], [10.41, 4.03, 10.75], [8.16, 0.73, 7.9], [6.09, 0.7, 6.23], [1.76, 0.32, 4.88], [6.74, 2.41, 1.41], [7.43, 6.34, 2.61], [1.78, 8.6, 4.7]], "P": [[8.73, 3.31, 5.55], [1.57, 8.74, 3.14], [4.49, 4.52, 4.29]], "Si": [[4.8, 6.42, 8.42], [2.97, 10.13, 10.61], [0.34, 6.34, 8.02], [8.88, 7.06, 2.66], [1.6, 3.99, 4.57], [0.75, 3.17, 0.33], [8.22, 1.8, 1.3], [9.69, 4.02, 9.33], [8.21, 8.33, 7.79], [4.58, 0.35, 6.62], [7.44, 10.82, 6.61], [2.34, 9.93, 5.51]], "Ti": [[0.85, 5.78, 1.86], [5.72, 7.06, 2.57], [3.76, 8.8, 7.92], [7.64, 5.14, 7.91], [7.94, 9.06, 0.07], [4.73, 7.78, 10.85], [4.1, 2.29, 9.8], [5.11, 2.36, 2.07], [0.18, 9.51, 7.86]]}}, "density": {"method": "The volume that VASP's r²SCAN+rVV10 gave after the learned potential's quench.", "known_error": "It was 4% from the measured density (root mean square) in 45 oxide glasses and dense films.", "g_per_cm3": 2.82}, "thermal_conductivity": {"method": "Calculated by the harmonic theory of Allen and Feldman, in r²SCAN+rVV10 without spin, by our plane-wave PAW DFT code. That relaxed the cell's atoms again at its volume, to 0.003 eV/Å, and found its force constants by perturbation theory, at 500 eV and Γ. They were interpolated to 4×4×4 wavevectors, with the long-ranged forces of the Born charges. A mode's diffusivity sums its couplings to the others by the heat flux, and we gave that sum's delta function a Gaussian's standard deviation of 1.4 meV, which is four spacings of the lower half of the modes. The modes have Bose–Einstein statistics, and the structure is frozen at every temperature. Anharmonicity, the long free paths of sound waves, any electrons' heat and a film's interfaces are left out.", "known_error": "It usually reads low, and it failed its check on films. For about 55 bulk oxide glasses at room temperature, it gave a median 0.8 of the measured value, and 0.65 to 1.1 for eight in ten. About a quarter of those were measured as diffusivities, which we multiplied by our own heat capacities. For 19 oxide and nitride films the median was 0.8 too, but that range was 0.5 to 1.6, and it predicted the changes between one laboratory's films no better than assuming none. In–Zn and In–Ga–Zn oxides read 0.45 to 0.75, and no oxide of Hf or Zr could be checked. Other temperatures are nearly unchecked, and the cold values can be much lower still, as Si₃N₄'s was at 100 K.", "at_300_k_w_per_m_k": 0.869, "along_x_y_and_z_at_300_k_w_per_m_k": [0.861, 0.911, 0.836], "by_temperature_w_per_m_k": {"100 K": 0.429, "150 K": 0.598, "200 K": 0.717, "250 K": 0.804, "300 K": 0.869, "400 K": 0.958, "500 K": 1.01, "600 K": 1.05}}, "dielectric_response": {"method": "Perturbation theory in r²SCAN+rVV10 by our DFT code, on a shifted 2×2×2 mesh, with the ions' part from the harmonic modes at Γ. One soft mode can dominate that part in a cell.", "known_error": "These weren't themselves checked against measurements. In 356 oxide cells both constants were a median 2% above those of a method in VASP, whose static constant erred by about 25% against measured oxides. That one was 1.6 to 1.8 times too high for five of nine films with much La or Zr, and only 0.4 to 0.6 of the four highest measured constants, those of Nb₂O₅, SrTa₂O₆, LaLuO₃ and a bismuth borate.", "electronic_dielectric_constant": 2.89, "static_dielectric_constant": 7.69, "mean_born_charges_e": {"Al": 2.98, "O": -1.82, "P": 4.05, "Si": 3.34, "Ti": 3.93}}, "run_times": ["r²SCAN+rVV10 relaxation, perturbation theory with a field and Allen–Feldman sums in our DFT code (101 atoms): 455 s on 16 vCPUs (AMD EPYC)."]}